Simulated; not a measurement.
{"formula": "NaLuP2S6", "space_group": "P-1", "property": "phonon spectrum", "method": {"name": "harmonic phonons by finite displacements in r²SCAN", "program": "The DFT code for the forces and phonopy 4.13 for the interpolation, with our own scripts for the force constants and sums", "known_error": "In our tests of r²SCAN on insulators without moments, the highest optical frequency at Γ, without any longitudinal shift, was typically 1.3% from the measured one (91 crystals) and the entropy at 298 K 1.2% (62), with nine in ten within about 6 and 4%, but one soft polar mode was 30% too low."}, "notes": ["The force constants are from frozen waves at 8 distinct wavevectors, on a superlattice that is at least 13 Å across.", "The LO–TO splitting is from Born charges and ε∞ found by perturbation theory with r²SCAN.", "The optical frequencies at Γ are without the shift of the longitudinal modes.", "The sums over the modes are given whether or not the crystal survives to each temperature, and leave out anharmonicity and thermal expansion.", "An instability between the calculated wavevectors could be missed, as could a weak one to a uniform strain.", "The Debye temperature is that of a Debye spectrum with the same mean frequency, and can lie far from the usual one, which rests on the sound waves.", "The dispersion's lines are in the reciprocal axes of the conventional cell, and run from Γ up to the wave that doubles the primitive cell. A point with * is interpolated, which is least sure for the lowest branches, and can make a real mode imaginary. At ζ = 0 the longitudinal modes have their shift for that direction.", "Wavevectors q are in the reciprocal axes of the conventional cell.", "The remaining notes are on the crystal's structure and ground state.", "The gap in r²SCAN is typically 20 to 30% too narrow, by our tests."], "structure": {"cell": {"a": 6.841, "b": 7.044, "c": 9.27, "alpha": 86.76, "beta": 87.65, "gamma": 88.15}, "sites": [["Na", "2i", 0.0305, 0.1067, 0.2282], ["Lu", "2i", 0.4643, 0.6164, 0.2386], ["P", "2i", 0.1536, 0.5358, 0.5217], ["P", "2i", 0.4335, 0.8924, 0.9354], ["S", "2i", 0.1635, 0.526, 0.7405], ["S", "2i", 0.1996, 0.7968, 0.0564], ["S", "2i", 0.2049, 0.7918, 0.4233], ["S", "2i", 0.33, 0.3339, 0.4325], ["S", "2i", 0.355, 0.3197, 0.0582], ["S", "2i", 0.3758, 0.0248, 0.7438]], "relaxed_in": "r²SCAN", "starting_structure": "a measured one from the Crystallography Open Database"}, "values": {"has_imaginary_modes": false, "highest_frequency_cm-1": 639, "optical_frequencies_at_gamma_cm-1": [44, 47, 65, 71, 78, 82, 88, 92, 98, 103, 106, 120, 124, 126, 132, 134, 136, 144, 146, 155, 155, 163, 166, 172, 178, 180, 195, 197, 210, 215, 223, 227, 230, 243, 247, 262, 266, 274, 275, 279, 283, 289, 293, 385, 391, 443, 452, 544, 554, 571, 571, 591, 595, 600, 603, 613, 624], "highest_longitudinal_frequency_at_gamma_cm-1": 638, "frequencies_at_zone_boundary_cm-1": {"q = (0, 0, 1/2)": [21, 35, 38, 48, 52, 63, 72, 74, 83, 88, 89, 102, 107, 110, 120, 120, 126, 130, 132, 135, 144, 150, 151, 160, 164, 169, 173, 180, 183, 191, 198, 209, 215, 224, 229, 233, 241, 248, 262, 270, 271, 278, 284, 284, 287, 294, 386, 391, 444, 453, 544, 554, 570, 570, 593, 598, 602, 611, 620, 631], "q = (1/2, 0, 1/2)": [24, 46, 52, 53, 62, 69, 76, 77, 82, 86, 89, 98, 101, 109, 115, 115, 120, 124, 136, 142, 146, 148, 152, 158, 158, 171, 173, 177, 182, 197, 204, 206, 208, 224, 230, 233, 241, 248, 262, 262, 270, 277, 285, 289, 293, 301, 386, 394, 443, 456, 546, 556, 570, 575, 597, 599, 604, 608, 610, 620], "q = (1/2, 1/2, 0)": [29, 42, 50, 53, 66, 66, 75, 77, 80, 90, 91, 94, 104, 105, 108, 117, 120, 132, 135, 139, 143, 149, 155, 160, 164, 171, 175, 178, 189, 190, 204, 206, 216, 222, 229, 234, 238, 247, 252, 263, 269, 276, 286, 290, 290, 302, 386, 393, 443, 456, 544, 556, 579, 580, 591, 592, 603, 613, 613, 619], "q = (1/2, 1/2, 1/2)": [30, 45, 55, 60, 66, 68, 73, 75, 82, 83, 97, 100, 103, 103, 112, 114, 117, 128, 136, 141, 147, 148, 153, 159, 169, 169, 176, 176, 184, 190, 203, 203, 214, 228, 230, 233, 238, 247, 253, 264, 269, 279, 284, 285, 296, 298, 386, 393, 444, 455, 542, 556, 575, 578, 590, 596, 603, 604, 617, 627], "q = (0, 1/2, 1/2)": [31, 33, 45, 61, 63, 68, 70, 73, 78, 85, 96, 100, 100, 114, 119, 124, 125, 127, 136, 141, 141, 145, 153, 155, 161, 172, 173, 176, 186, 191, 195, 214, 216, 226, 230, 232, 235, 250, 254, 265, 275, 275, 281, 282, 290, 297, 385, 392, 444, 452, 542, 554, 572, 577, 591, 592, 602, 607, 610, 638], "q = (1/2, 0, 0)": [36, 42, 45, 48, 62, 69, 70, 77, 77, 83, 94, 100, 103, 108, 111, 116, 120, 126, 128, 141, 143, 151, 153, 159, 168, 169, 176, 179, 182, 198, 203, 205, 208, 221, 228, 237, 238, 248, 259, 264, 269, 281, 283, 286, 294, 306, 386, 393, 442, 459, 546, 555, 571, 581, 593, 595, 601, 607, 610, 618], "q = (0, 1/2, 0)": [39, 40, 45, 59, 60, 68, 72, 72, 79, 82, 83, 93, 101, 106, 119, 119, 125, 128, 135, 143, 146, 148, 149, 161, 167, 172, 173, 175, 189, 191, 194, 212, 217, 228, 229, 232, 235, 245, 256, 269, 271, 274, 282, 284, 291, 300, 386, 390, 446, 452, 541, 554, 572, 579, 589, 594, 603, 604, 624, 630]}, "dispersion_cm-1": {"(ζ, 0, 0)": {"ζ = 0": [0, 0, 0, 44, 50, 65, 72, 78, 82, 88, 92, 99, 103, 106, 124, 124, 129, 132, 134, 138, 144, 148, 155, 163, 163, 166, 172, 179, 180, 195, 197, 210, 215, 223, 227, 230, 243, 247, 262, 267, 274, 275, 279, 289, 293, 305, 385, 391, 443, 460, 544, 554, 571, 578, 591, 596, 600, 604, 613, 624], "ζ = 1/4*": [22, 27, 39, 45, 58, 65, 75, 76, 81, 86, 91, 92, 102, 108, 116, 119, 125, 129, 137, 140, 143, 149, 157, 159, 165, 168, 174, 178, 182, 197, 200, 208, 211, 222, 227, 234, 240, 248, 261, 266, 269, 280, 281, 288, 293, 306, 386, 392, 443, 459, 545, 555, 571, 580, 592, 595, 601, 604, 611, 621], "ζ = 1/2": [36, 42, 45, 48, 62, 69, 70, 77, 77, 83, 94, 100, 103, 108, 111, 116, 120, 126, 128, 141, 143, 151, 153, 159, 168, 169, 176, 179, 182, 198, 203, 205, 208, 221, 228, 237, 238, 248, 259, 264, 269, 281, 283, 286, 294, 306, 386, 393, 442, 459, 546, 555, 571, 581, 593, 595, 601, 607, 610, 618]}, "(0, ζ, 0)": {"ζ = 0": [0, 0, 0, 44, 48, 65, 71, 78, 82, 88, 92, 99, 103, 107, 123, 124, 128, 132, 134, 137, 144, 147, 155, 163, 165, 169, 172, 180, 180, 195, 197, 211, 215, 223, 227, 230, 243, 247, 262, 269, 274, 275, 279, 283, 289, 303, 385, 391, 447, 453, 544, 554, 571, 572, 591, 596, 600, 613, 618, 630], "ζ = 1/4*": [23, 30, 43, 46, 52, 65, 70, 78, 79, 84, 88, 98, 101, 108, 121, 123, 126, 131, 133, 140, 144, 148, 151, 162, 168, 170, 172, 178, 184, 192, 198, 211, 217, 224, 228, 232, 238, 248, 256, 270, 272, 275, 282, 283, 290, 302, 386, 391, 446, 452, 543, 554, 571, 576, 590, 595, 601, 608, 622, 630], "ζ = 1/2": [39, 40, 45, 59, 60, 68, 72, 72, 79, 82, 83, 93, 101, 106, 119, 119, 125, 128, 135, 143, 146, 148, 149, 161, 167, 172, 173, 175, 189, 191, 194, 212, 217, 228, 229, 232, 235, 245, 256, 269, 271, 274, 282, 284, 291, 300, 386, 390, 446, 452, 541, 554, 572, 579, 589, 594, 603, 604, 624, 630]}, "(0, 0, ζ)": {"ζ = 0": [0, 0, 0, 44, 49, 65, 78, 78, 82, 88, 92, 103, 104, 106, 120, 124, 128, 132, 134, 143, 144, 149, 155, 156, 163, 168, 172, 180, 181, 195, 197, 213, 215, 223, 228, 230, 243, 249, 262, 271, 274, 275, 279, 283, 289, 294, 385, 391, 444, 453, 544, 554, 571, 572, 591, 600, 602, 613, 617, 628], "ζ = 1/4*": [16, 23, 26, 47, 53, 62, 70, 80, 82, 88, 91, 102, 106, 108, 120, 122, 126, 130, 134, 140, 145, 149, 151, 158, 165, 169, 172, 180, 182, 193, 198, 211, 215, 224, 229, 232, 242, 248, 262, 270, 273, 276, 281, 284, 288, 294, 386, 391, 444, 453, 544, 554, 570, 571, 592, 598, 602, 612, 619, 630], "ζ = 1/2": [21, 35, 38, 48, 52, 63, 72, 74, 83, 88, 89, 102, 107, 110, 120, 120, 126, 130, 132, 135, 144, 150, 151, 160, 164, 169, 173, 180, 183, 191, 198, 209, 215, 224, 229, 233, 241, 248, 262, 270, 271, 278, 284, 284, 287, 294, 386, 391, 444, 453, 544, 554, 570, 570, 593, 598, 602, 611, 620, 631]}}, "density_of_states": {"bin_width_cm-1": 40, "percent_of_modes": [3, 11, 12, 14, 11, 11, 9, 7, 0, 3, 0, 3, 0, 3, 7, 7]}, "mean_frequency_cm-1": 250, "mean_frequency_by_element_cm-1": {"Na": 113, "Lu": 91, "P": 418, "S": 244}, "debye_temperature_of_the_mean_frequency_K": 480, "widest_gap_cm-1": 80, "branch_groups": [{"branches": 46, "range_cm-1": [0, 306], "kinetic_energy_percent": {"S": 64, "Lu": 13, "Na": 13, "P": 10}}, {"branches": 2, "range_cm-1": [385, 394], "kinetic_energy_percent": {"S": 80, "P": 20}}, {"branches": 2, "range_cm-1": [442, 461], "kinetic_energy_percent": {"S": 79, "P": 21}}, {"branches": 1, "range_cm-1": [541, 546], "kinetic_energy_percent": {"P": 73, "S": 27}}, {"branches": 1, "range_cm-1": [554, 556], "kinetic_energy_percent": {"P": 74, "S": 26}}, {"branches": 2, "range_cm-1": [569, 582], "kinetic_energy_percent": {"P": 64, "S": 36}}, {"branches": 6, "range_cm-1": [589, 639], "kinetic_energy_percent": {"P": 63, "S": 37}}], "zero_point_energy_meV_per_atom": 46.6, "vibrational_free_energy_meV_per_atom": {"50 K": 46, "100 K": 42, "200 K": 26, "298 K": 1, "600 K": -117, "1000 K": -332}, "vibrational_entropy_J_per_K_mol_atoms": {"50 K": 3.6, "100 K": 10.0, "200 K": 20.9, "298 K": 29.0, "600 K": 44.9, "1000 K": 57.3}, "isochoric_heat_capacity_J_per_K_mol_atoms": {"50 K": 6.1, "100 K": 12.5, "200 K": 18.7, "298 K": 21.4, "600 K": 23.9, "1000 K": 24.5}, "isochoric_specific_heat_at_298_K_J_per_g_K": 0.473, "mean_on_site_force_constant_N_per_m": {"Na": 20, "Lu": 121, "P": 393, "S": 153}, "rms_displacement_along_one_axis_at_298_K_Å": {"Na": 0.2, "Lu": 0.125, "P": 0.106, "S": 0.128}, "rms_displacement_along_one_axis_at_0_K_Å": {"Na": 0.087, "Lu": 0.039, "P": 0.047, "S": 0.057}, "rms_displacement_by_axis_at_298_K_Å": {"Na": {"a": 0.177, "b": 0.179, "c": 0.238}, "Lu": {"a": 0.126, "b": 0.108, "c": 0.144}, "P": {"a": 0.109, "b": 0.102, "c": 0.107}, "S": {"a": 0.133, "b": 0.119, "c": 0.134}}}, "ground_state": {"method": "r²SCAN", "program": "dft", "energy_above_hull_meV_per_atom": 0, "magnetic_order": "none"}, "notes_on_the_results": {"notes": ["The zone's boundary is listed only where a wave doubles the cell. The softest mode there has 63% of its kinetic energy on Lu and 30% on S. Lu moves furthest."]}, "run_times": {"this_property": ["r²SCAN single point, 61 runs (20 atoms, 32 k-points): 33 to 52 s each on 4 vCPUs (Intel Xeon), summing to 40 min.", "r²SCAN single point, 210 runs (40 atoms, 16 k-points): 10 to 50 s each on 16 vCPUs, summing to 86 min.", "r²SCAN DFPT permittivity and Born charges with their ground state (20 atoms, 36 k-points, further k-points of its own for the field's response): 39 s on 16 vCPUs (Intel Xeon).", "phonopy, phonon spectrum and thermal properties from given force constants (20 atoms): 7 s on 4 vCPUs (AMD EPYC).", "phonopy, phonon density of states from given force constants (20 atoms): 4 s on 4 vCPUs (AMD EPYC).", "phonopy, phonon dispersion from given force constants (20 atoms): 2 s on 4 vCPUs (AMD EPYC).", "Together these used 26 vCPU-hours."]}}